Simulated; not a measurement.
{"formula": "Rb2PuI2Br4", "space_group": "C2/m", "property": "electric field gradients and quadrupole couplings", "method": {"name": "r²SCAN+U (U = 1 eV on Pu)", "program": "dft", "known_error": "In our tests on 74 crystals, none a known magnet or with a U, 83 quadrupole couplings lay typically 10% from the measured ones, but small ones can be far off, and in four salts with nearly degenerate d orbitals Fe's Mössbauer splittings were mostly 1.6 to 3 times too large."}, "notes": ["The gradients are for atoms at rest. Vzz is the tensor's principal value of largest size. A coupling is the size of eQVzz/h, for the isotope's tabulated quadrupole moment Q (Stone, IAEA, INDC(NDS)-0833, 2021).", "Spin–orbit coupling is left out, which can move the gradients at and beside Pu and I. In our tests it moved some heavy elements' by next to nothing, and Bi's in Bi₂Se₃ by over half.", "The gradients are those of the magnetic state, whose order, uneven filling of the orbitals or slight distortion can give a site a gradient or an asymmetry that the structure's symmetry forbids. Where it makes a site's atoms differ, the largest is given. An NQR line leaves out the hyperfine field of that order, which would split it.", "The remaining notes are on the crystal's structure and ground state.", "r²SCAN+U can choose the wrong magnetic order, or give one to a crystal that really has none."], "caution": "The crystal's structure or ground state is in some doubt; see the notes after the results.", "structure": {"cell": {"a": 13.92, "b": 7.803, "c": 8.058, "beta": 123.33}, "sites": [["Rb", "4i", 0.2403, 0, 0.7038], ["Pu", "2a", 0, 0, 0], ["I", "4i", 0.2554, 0, 0.1834], ["Br", "8j", 0.0381, 0.2447, 0.278]], "relaxed_in": "r²SCAN+U (U = 1 eV on Pu)", "starting_structure": "a calculated one from the Alexandria database"}, "values": {"sites": {"Rb": {"Vzz_1e21_V_per_m2": 0.46, "asymmetry": 0.05, "isotope": "87Rb", "quadrupole_coupling_size_MHz": 1.48, "highest_NQR_line_MHz": 0.742}, "Pu": {"Vzz_1e21_V_per_m2": null}, "I": {"Vzz_1e21_V_per_m2": 18.9, "asymmetry": 0.01, "isotope": "127I", "quadrupole_coupling_size_MHz": 314, "highest_NQR_line_MHz": 94.1}, "Br": {"Vzz_1e21_V_per_m2": 9.44, "asymmetry": 0.17, "Vzz_axis": "towards a neighbouring Pu", "isotope": "79Br", "quadrupole_coupling_size_MHz": 70.5, "highest_NQR_line_MHz": 35.4}}}, "ground_state": {"method": "r²SCAN+U", "program": "dft", "energy_above_hull_meV_per_atom": 54, "magnetic_order": "antiferromagnetic"}, "notes_on_the_results": {"notes": ["In 10²¹ V/m², Vzz comes out as −27.1 (asymmetry 0.63) at Pu. That isn't given as a value, since the f shell may be partly filled, and this calculation can't be relied on for which of its orbitals are filled.", "By Löwdin's projections, Br's p orbital along the axis of Vzz holds 1.72 electrons, and the two across it 1.84 each on average. These counts move charge from anions to cations, so they compare only between sites with like neighbours, and to about 0.03 electron. In our tests an imbalance of under 0.2 electron followed the gradient poorly.", "The remaining notes are on the crystal's structure and ground state.", "The crystal's relaxation began in space group I4/mmm with 9 atoms in the primitive cell, and didn't keep that symmetry.", "The ground state's moments on plutonium are the spins alone, without the orbital moments that spin–orbit coupling brings. The real moments on plutonium, and their order, may be quite different, or they may vanish.", "The electrons with a U may settle in several states, and this is the lowest that a search found in this cell. An order of f orbitals can distort a crystal far more here than it really does."]}, "run_times": {"this_property": ["r²SCAN+U single point with electric field gradients (18 atoms, 60 k-points, spin-polarised): 2.7 min on 16 vCPUs (Intel Xeon).", "r²SCAN+U single point (18 atoms, 60 k-points, spin-polarised): 93 s on 16 vCPUs (Intel Xeon).", "Together these used 68 vCPU-minutes."]}}